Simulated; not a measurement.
{"formula": "Ag2Mo2O7", "space_group": "P-1", "property": "the electronic and static permittivities, Born charges and optical vibrations at Γ", "method": {"name": "the dielectric response, starting from the crystal as relaxed in PBE", "program": "our DFT code", "run_in": "PBE", "as_run": ["Our DFT code calculated the response to a field and the vibrations at Γ by perturbation theory in PBE, for the relaxed crystal."], "by_quantity": ["birefringence: PBE, of the electrons alone, at long wavelengths; in size", "refractive index: PBE, of the electrons alone, at long wavelengths"], "in_general": "Perturbation theory gives the electronic permittivity and, except in most magnets, the Born charges. Where it can't take the ground state's functional, another stands in. Harmonic vibrations give the ions' part. Against measurements, r²SCAN's electronic permittivity was typically 5% off (HSE06's 2%), at worst 31% high or 66% low, and the top frequency 3%. Across 120 crystals, r²SCAN's static permittivity was typically 4% off below 20, and 21% above. Our DFT code gives the electrons' response and force constants. A repeat uses VASP. Our own scripts take slopes where runs give only forces or Berry phases, impose symmetry and sum rules, find the modes, and apply Gonze and Lee's formulas."}, "notes": ["Our DFT code calculated the response to a field and the vibrations at Γ by perturbation theory in PBE, for the relaxed crystal."], "structure": {"cell": {"a": 6.067, "b": 7.918, "c": 7.679, "alpha": 116.63, "beta": 93.44, "gamma": 100.42}, "sites": [["Ag", "2i", 0.3777, 0.3103, 0.2973], ["Ag", "2i", 0.1663, 0.7053, 0.5085], ["Mo", "2i", 0.1672, 0.7006, -0.0068], ["Mo", "2i", 0.3604, 0.2732, 0.7701], ["O", "2i", 0.1034, 0.3625, 0.9109], ["O", "2i", 0.0448, 0.6226, 0.7451], ["O", "2i", 0.2663, 0.0339, 0.7174], ["O", "2i", 0.2687, 0.2815, 0.5517], ["O", "2i", 0.3339, 0.7081, 0.2518], ["O", "2i", 0.2318, 0.9483, 0.0936], ["O", "2i", 0.543, 0.3761, 0.0742]], "relaxed_in": "PBE", "starting_structure": "a measured one from the Crystallography Open Database"}, "values": {"electronic_permittivity": 5.85, "static_permittivity": 15.3, "refractive_index": 2.418, "birefringence": 0.349, "lowest_optical_vibration_at_Γ_in_cm⁻¹": 30, "highest_vibration_at_Γ_without_the_longitudinal_shift_in_cm⁻¹": 935, "highest_vibration_at_Γ_with_the_longitudinal_shift_in_cm⁻¹": 958}, "notes_on_the_results": {"notes": ["Electronic permittivity ε∞, with the ions held: principal values of 4.95, 5.96 and 6.62, with a mean of 5.85. Well below the gap and above the vibrations, the mean gives a refractive index of 2.418, and the birefringence is 0.349.", "Born charges in e, as means over directions, with their range over an element's sites: Ag +1.37 to +1.38, Mo +5.44 to +5.70, O −2.89 to −1.40.", "Static permittivity, with the ions free and the cell held: principal values of 10.4, 11.6 and 23.8, with a mean of 15.3. Of the 9.45 that the ions add to the mean, 1.60 comes from the vibration at 47 cm⁻¹ (kinetic energy 84% Ag), 1.22 from that at 54 cm⁻¹ (70% Ag, 19% Mo and 12% O) and 0.96 from that at 506 cm⁻¹ (91% O). The polar vibrations' mean frequency, weighted by what each adds and taken over inverse squares, is 84 cm⁻¹.", "Optical vibrations at Γ, without the longitudinal shift, run from 30 to 935 cm⁻¹, and number 63. The lowest one's kinetic energy is 89% Ag, and the highest one's 86% O and 14% Mo. With the field that a long polar wave brings, the highest frequency in any direction is 958 cm⁻¹."]}, "run_times": {"this_calculation": ["Our DFT code, PBE DFPT Γ-point phonons, permittivity and Born charges with their ground state (22 atoms, 60 k-points, 96-point k-mesh for the field's response in a reduced basis): 24 min on 16 vCPUs (Intel Xeon)."]}}